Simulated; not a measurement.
{"formula": "AgAlO2", "space_group": "P6_3/mmc", "property": "point defect", "of": {"defect": "Si on Al's site"}, "method": {"name": "HSE06 supercell at one k-point, with the atoms held where r²SCAN left them after a search in PBEsol, and corrected for its size", "program": "VASP 6.6.1, with our DFT code for the band gap and the permittivities, and pydefect 0.10.1 for the correction", "known_error": "Twenty donors' levels were 0.13 eV from measured ones on average, but the eight deeper than 0.1 eV were 0.3 off and the worst 1.2."}, "notes": ["Charges from +1 to −1 were calculated, in a supercell of 96 atoms whose images lie 10.0 Å apart. There, at one mean-value k-point, away from Γ, VASP relaxed seven defect structures with PBEsol, and then, with r²SCAN, the best at each charge that the defect held. A relaxation stops, often at its first step in the second functional, once it is predicted to gain under 4 meV more in the first or 8 meV in the second, and that gain is counted. One that runs out of steps may have up to 50 meV left. The size correction (after Kumagai and Oba) uses a static permittivity of 8.1 to 11.0 by axis.", "Only the nearest neighbours are listed, so longer bonds may be left out.", "The remaining notes are on the crystal's structure and ground state.", "r²SCAN puts Cu's and Ag's filled d levels too high, so such a compound's gap is typically 0.8 to 1.5 eV too narrow, and can close."], "caution": "Some of these results are doubtful; see the notes after them.", "values": {"host_band_gap_eV": 2.84, "stable_charges": [1, 0], "further_charges_may_be_stable": true, "transition_levels": [{"charges": "+1/0", "above_valence_band_eV": 2.77, "below_conduction_band_eV": 0.07, "kind": "shallow donor"}]}, "structure": {"cell": {"a": 2.88, "c": 12.26}, "sites": [["Ag", "2c", "1/3", "2/3", 0.25], ["Al", "2a", 0, 0, 0], ["O", "4f", "1/3", "2/3", 0.0779]], "relaxed_in": "r²SCAN", "starting_structure": "a measured one from the Crystallography Open Database"}, "ground_state": {"method": "r²SCAN", "program": "our DFT code", "energy_above_hull_meV_per_atom": 0, "magnetic_order": "none"}, "notes_on_the_results": {"notes": ["VASP then ran HSE06 on two of the defect's structures and on the perfect cell, with the atoms held. Those are the states that were stable in r²SCAN or might become so, and the hybrid hasn't tested any other charge. The valence-band top is the perfect cell's highest level, moved by r²SCAN's step from its k-point to the true top, and the gap of 2.8 eV is HSE06's by our DFT code.", "As the Fermi level rises through the gap, the defect's charge goes from +1 to 0. (+1/0) is shallow: no deeper state of its electron was found, and a hydrogen-like model with a calculated band mass of 0.52 free-electron masses binds it by roughly 0.072 eV. No negative state was found to be stable in the gap.", "Counting from the valence-band top, the study from r²SCAN's energies, in the same gap, has (+1/0) shallow, about 0.072 eV from the conduction-band bottom by a hydrogen-like model.", "At a charge of +1, it has 6 O at 1.82 Å, where Al had 6 O at 1.92 Å.", "In HSE06 some of the charge is in a band at a charge of 0, so that state is left out.", "At a charge of −1 the extra electrons spread widely from each of the search's usual starting structures that settled in PBEsol, whose conduction band lies too low. So three distorted starting structures were relaxed again at a k-point where that band lies 0.59 eV higher. None gave a settled structure with those electrons localised in the gap. A DX centre isn't ruled out.", "These further numbers aren't settled. A state at a charge of 0 isn't counted, since some of the charge is in a band. If it is counted, then by HSE06's own states, at +1 and 0, (+1/0) lies 0.08 eV inside the conduction band. The energy of so spread an electron depends on the cell. At its one k-point, the perfect crystal's lowest empty level lies 0.46 eV above the conduction-band bottom, and the electron gains up to 0.12 eV by exchange with itself.", "A shallow level's depth isn't the hybrid's own, since the model takes its mass and permittivity from the study in r²SCAN. HSE06 often makes so wide a gap too narrow, by a few tenths of an eV or, in the widest, by over 2 eV, so levels may lie further from one edge or both than is given, and one just inside the true gap may be missed."]}, "run_times": {"this_property": ["Our DFT code, r²SCAN single point (8 atoms, 128 k-points): 5 s on 4 vCPUs (AMD EPYC).", "Our DFT code, HSE06 single point with band energies (8 atoms, 128 k-points, bands at 2 k-points): 14 s on 16 vCPUs (AMD EPYC).", "Our DFT code, r²SCAN single point with band energies (8 atoms, 300 k-points, bands at 4 k-points): 5 s on 4 vCPUs (AMD EPYC).", "Our DFT code, r²SCAN DFPT Γ-point phonons, permittivity and Born charges with their ground state (8 atoms, 300 k-points, further k-points of its own for the field's response): 13 s on 16 vCPUs (AMD EPYC).", "pydefect, finite-size charge corrections, 7 runs: 2 to 3 s each on 4 vCPUs, summing to 16 s.", "Its runs, timed or not, include those on the perfect crystal, and the semilocal search for the defect's structures."]}}